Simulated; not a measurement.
{"formula": "Ag5In2O6", "space_group": "P-31m", "property": "orbital make-up of the electronic states", "method": {"name": "r²SCAN, with Löwdin's projections of the states", "program": "our DFT code", "known_error": "In our tests on 61 crystals, our DFT code and VASP agreed within 0.05 eV on a centre and 1 point on a share nine times in ten, but another choice of orbitals often changes a share by 10 to 60% of itself, and typically moves a centre by 0.1 eV, or by 0.3 for an early metal's d and 0.7 for a metal's p."}, "notes": ["Our DFT code projects the states on free atoms' orbitals, made orthogonal by Löwdin's method, and our own script averages over energy, so counts and shares are approximate.", "A shell's centre is the mean energy of the middle 80% of its filled states, over all its element's atoms, and its marks are the means around their 10% and 90% points. Its count includes its share of the bonds, so a formally empty shell has one too.", "What a shell has below the lowest energy that is counted, as in the 2s bands of N, O and F, is left out, so its count can be short.", "Energies are from the Fermi level, and states are counted down to −12 eV, or −17 for In 5s. A shell may have gaps between its marks, so its centre is a mean and needn't be a level. Weight in a distant band can pull a mark far out, and the centre too.", "Densities of states are of both spins, and are converged to about 5%, except beside narrow peaks and in dips. Those at the Fermi level are averaged over about 0.1 eV, so beside a steep edge they take in its tail.", "The rest of the states lies in shells that aren't named, such as most elements' outer s, or in no orbital, as between the atoms. Most metals' empty p shells aren't projected on, so their neighbours' counts and shares take in part of that weight.", "These states are calculated without spin–orbit coupling, which would split In 5p."], "caution": "The crystal's structure or ground state is in some doubt; see the notes after the results.", "structure": {"cell": {"a": 5.821, "c": 6.263}, "sites": [["Ag", "2e", 0, 0, 0.2337], ["Ag", "3f", 0.5, 0, 0], ["In", "2d", "1/3", "2/3", 0.5], ["O", "6k", 0.3816, 0, 0.3095]], "relaxed_in": "r²SCAN", "starting_structure": "a calculated one from the Open Quantum Materials Database"}, "values": {"filled_shells": {"Ag 4d": {"electrons_per_atom": 9.7, "centre_eV": -3.17, "lower_mark_eV": -5.0, "upper_mark_eV": -1.1}, "In 5s": {"electrons_per_atom": 0.5, "centre_eV": -5.21, "lower_mark_eV": -6.2, "upper_mark_eV": -2.4}, "In 5p": {"electrons_per_atom": 0.7, "centre_eV": -3.71, "lower_mark_eV": -5.5, "upper_mark_eV": -1.3}, "O 2p": {"electrons_per_atom": 5.0, "centre_eV": -2.86, "lower_mark_eV": -5.5, "upper_mark_eV": -0.6}}, "states_at_the_fermi_level_per_eV_per_atom": 0.45, "mean_states_per_eV_per_atom_in_ranges_from_the_fermi_level": {"−1.5 to 0 eV": 0.85, "−0.3 to 0 eV": 0.58, "0 to 0.3 eV": 0.26, "0 to 1.5 eV": 0.059}, "shares_at_the_fermi_level_percent": {"O 2p": 47, "Ag 4d": 43, "the rest": 10}, "states_at_the_fermi_level_per_eV_per_atom_of_its_element": {"Ag 4d": 0.5, "In 5s": 0.001, "In 5p": 0.015, "O 2p": 0.46}}, "ground_state": {"method": "r²SCAN", "program": "our DFT code", "energy_above_hull_meV_per_atom": 26, "magnetic_order": "none"}, "notes_on_the_results": {"notes": ["Within 1.5 eV of the Fermi level the density of states, per eV and atom and averaged over about 0.1 eV, is highest (1.06) at −0.40 eV. Unaveraged, it is under 0.002, as in a gap or a very light band, from about +0.28 to +0.78 eV.", "The remaining notes are on the crystal's structure and ground state.", "By the formula's charges, there are holes on its Ag or its anions, which r²SCAN may spread too far. So the real crystal may have moments or a gap, as most other salts with such holes do in our calculations."]}, "run_times": {"this_property": ["Our DFT code, r²SCAN single point with density of states (13 atoms, 294 k-points, 1,859-point k-mesh for the density of states): 21 s on 16 vCPUs (AMD EPYC)."]}}